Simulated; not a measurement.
{"formula": "LiGd4AuO8", "space_group": "Cmmm", "property": "relaxed structure and formation energy", "method": {"name": "r²SCAN", "program": "dft", "known_error": "On oxides and halides in our tests, it missed measured formation enthalpies by 0.07 eV per atom and volumes by 1% on average. Its competing phases and elements may have used any of our builds. Put on one zero, their energies agreed within 0.13 meV per atom in nine of ten, but about one magnetic run in fifty ended in another state."}, "notes": ["A learned potential took the relaxation's first steps, and DFT finished it. No distortion of lower symmetry was looked for, except any that an order of spins or orbitals brings, so the crystal may be unstable against one.", "The values with spin–orbit coupling rest on a further run, with no atom moved and the spins started along c. All the others leave it out.", "The hull is built from a list of measured and predicted phases of these elements, in the same method. Most of those were relaxed by a learned potential and then loosely by DFT, which in a few left the potential's cell as it was.", "In our tests the cohesive energies of 22 transition metals missed by 0.4 eV per atom on average, and a compound carries its elements' errors in proportion.", "A label such as Gd1 counts that element's sites, in the structure's order.", "The formation energy is relative to bcc Li, ferromagnetic hcp Gd, fcc Au and O₂ molecules.", "Our list of phases has no other structure of this formula, so none was compared.", "The gap in r²SCAN is typically 20 to 30% too narrow, by our tests.", "r²SCAN can choose the wrong magnetic order, or give one to a crystal that really has none."], "values": {"formation_energy_eV_per_atom": -2.948, "energy_above_hull_meV_per_atom": 15, "cohesive_energy_eV_per_atom": 6.08, "band_gap_eV": 2.31, "gap_is_direct": true, "least_direct_gap_eV": 2.31, "density_g_per_cm3": 8.72, "volume_Å3_per_atom": 13.07, "magnetic_order": "antiferromagnetic", "kind_of_order_is_decided_in_this_method": true, "net_moment_μB_per_formula_unit": 0.0, "formation_energy_with_spin_orbit_eV_per_atom": -2.954, "band_gap_with_spin_orbit_eV": 2.33, "dimensions_of_bonding": 3, "is_polar": false, "nearest_neighbours_Å": {"Li–O": 1.95, "Au–O": 1.99, "Gd–O": 2.29}, "neighbours": {"Li": "4 O at 1.95 Å [LiO₄ square]", "Gd1": "8 O (4 at 2.29 and 4 at 2.65 Å) [GdO₈ cube]", "Gd2": "8 O (4 at 2.29 and 4 at 2.66 Å) [GdO₈ cube]", "Au": "4 O at 1.99 Å [AuO₄ square]", "O1": "4 Gd at 2.29 Å", "O2": "1 Li at 1.95 Å, 1 Au at 1.99 Å and 4 Gd (2 at 2.65 and 2 at 2.66 Å)"}, "shortest_distances_of_other_pairs_Å": {"Li–Gd": 3.3, "Gd–Au": 3.3, "Gd–Gd": 3.56, "Li–Au": 3.94}, "lowest_mixture_of_other_formulas": [{"formula": "Gd3AuO6", "space_group": "P-1", "share_of_atoms": 0.476, "formation_energy_eV_per_atom": -2.904, "structure_is_from": "the Materials Project"}, {"formula": "Gd2O3", "space_group": "Ia-3", "share_of_atoms": 0.357, "formation_energy_eV_per_atom": -3.722, "structure_is_from": "the Materials Project"}, {"formula": "Li3AuO3", "space_group": "P4_2/mnm", "share_of_atoms": 0.167, "formation_energy_eV_per_atom": -1.503, "structure_is_from": "the Materials Project"}], "energy_above_that_mixture_meV_per_atom": 15}, "structure": {"cell": {"a": 5.569, "b": 11.803, "c": 5.569}, "sites": [["Li", "2a", 0, 0, 0], ["Gd", "4i", 0, 0.3492, 0], ["Gd", "4j", 0, 0.1512, 0.5], ["Au", "2c", 0.5, 0, 0.5], ["O", "8m", 0.25, 0.25, 0.2496], ["O", "8o", 0.2479, 0, 0.2479]], "relaxed_in": "r²SCAN", "before_relaxation": {"source": "a guess, made by putting other elements into another crystal's structure, and relaxing or resizing it with learned potentials", "space_group": "Cmmm", "cell": {"a": 5.563, "b": 11.839, "c": 5.563}, "sites": [["Li", "2a", 0, 0, 0], ["Gd", "4i", 0, 0.3493, 0], ["Gd", "4j", 0, 0.1513, 0.5], ["Au", "2c", 0.5, 0, 0.5], ["O", "8m", 0.25, 0.25, 0.2494], ["O", "8o", 0.2468, 0, 0.2466]]}}, "notes_on_the_results": {"notes": ["Through its 4 O, Li shares edges with 8 Gd, and corners with 4 Au. Through its 8 O, each Gd shares a face with 1 Gd, edges with 2 Li, 8 Gd and 2 Au, and corners with 4 Gd. Through its 4 O, Au shares edges with 8 Gd, and corners with 4 Li.", "The relaxed crystal is itself among the listed phases, one built by analogy with a form of LiLa₄AuO₈.", "The band gap is direct, at the zone-boundary point k = (0.5, 0.5, 0.5). Here k is in the reciprocal axes of the conventional cell."]}, "run_times": {"relaxation_and_ground_state": ["The learned potential PET-OMat, first guess at the structure, which DFT may not use (14 atoms): 15 s on 4 vCPUs (AMD EPYC).", "r²SCAN single point, 26 runs (spin-polarised): from 15 s (14 atoms, 48 k-points, light settings) to 75 s (28 atoms, 24 k-points, light settings) on 4 vCPUs (Intel Xeon), summing to 20 min.", "r²SCAN single point, 5 runs (spin-polarised): from 14 s to 28 s (both of those: 14 atoms, 200 k-points) on 16 vCPUs, summing to 1.7 min.", "r²SCAN relaxation (14 atoms, 48 k-points, spin-polarised, 6 steps): 14 s on 16 vCPUs (Intel Xeon).", "r²SCAN single point with band energies, 2 runs (14 atoms, 200 k-points, spin-polarised): 24 s (bands at 15 k-points) and 28 s (bands at 63 k-points) on 16 vCPUs.", "r²SCAN single point with band energies (14 atoms, 36 k-points, bands at 9 k-points, spin-polarised): 33 s on 4 vCPUs (Intel Xeon).", "r²SCAN+SOC single point with band energies (14 atoms, 36 k-points, bands at 9 k-points): 17 s on 16 vCPUs (Intel Xeon).", "Together these used 2.2 vCPU-hours."]}}